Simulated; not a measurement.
{"formula": "Cs3Sb2Cl9", "space_group": "P-3m1", "property": "a calculation that gave no result", "of": "an insulator's gap by self-consistent GW, with excitons in the screening", "method": {"name": "QSGW with the vertex, starting from the crystal as relaxed in r²SCAN+rVV10", "program": "Our DFT code for the ground state", "in_general": "Quasiparticle self-consistent GW, with a vertex that adds the attraction between electrons and holes to its screening, and so removes most of plain QSGW's excess. A like method missed measured gaps by 0.3 eV on average over 101 crystals (Großmann and colleagues, 2025). Spin–orbit coupling and phonons, which both narrow gaps, are left out. Our DFT code calculates the first step and VASP the further cycles. Our own scripts extrapolate the first step in plane waves and k-points, add the cycles' change, corrected for their coarse mesh, and interpolate onto denser bands."}, "notes": ["Its times may leave out other runs that it had begun."], "structure": {"cell": {"a": 7.497, "c": 9.232}, "sites": [["Cs", "1a", 0, 0, 0], ["Cs", "2d", "1/3", "2/3", 0.3311], ["Sb", "2d", "1/3", "2/3", 0.8094], ["Cl", "3e", 0.5, 0, 0], ["Cl", "6i", 0.1714, 0.8286, 0.6611]], "relaxed_in": "r²SCAN+rVV10", "starting_structure": "a measured one from the Crystallography Open Database"}, "notes_on_the_results": {"notes": ["The cell needs more k-points than we allow for self-consistent GW."]}}